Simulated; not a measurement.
{"material": "amorphous Zr₀.₇Al₀.₃O₁.₈₅ on Ge", "family": "amorphous insulators on silicon, germanium and other cubic channels", "design": {"channel": "Ge", "host": "Zr", "guest": "Al", "share": 0.3, "nitrogen": 0}, "what": "one periodic stack of amorphous Zr₀.₇Al₀.₃O₁.₈₅ and Ge(001), with two interfaces", "formula": "Al14Zr32Ge88O101", "method": "A stack is periodic, with two abrupt interfaces on Ge(001), and has no native oxide, interlayer, hydrogen or fixed charge. The insulator has just enough extra anions to take the electrons of the faces' cut bonds. The insulator was melted and quenched between the faces by the learned potential PET-MAD, with every mass set to 25 u, under restraints that keep the channel whole, its back bonds free of anions, the anions apart and the film unpolarised. Then r²SCAN relaxed it for up to about eight steps at one k-point, with the channel's inner planes held, and lined up the two sides by the potentials at their atoms. The insulator's edges are medians over 6 cells of the glass alone, which PET-MAD quenched and r²SCAN relaxed. They are from PBE0 with 1/ε∞ of exact exchange, in one snapshot of PET-MAD's zero-point and 300 K vibrations. The channel's edges are HSE06's at r²SCAN's lattice, with the valence edge raised as spin–orbit coupling raises r²SCAN's. The code is our DFT code, but for the channel's lattice and spin–orbit shift and the glass's ε∞, which are VASP's.", "check_against_measurements": {"summary": "This method failed its check, against internal photoemission from one group on 12 channels and photoemission from seven groups on silicon. Between channels, a change in the insulator's conduction edge over the channel's valence edge was 0.68 eV off (root mean square), where 0.5 was allowed and predicting no change gives 0.70. A change of insulator was 0.69 eV off for electrons, against 0.64, and 0.87 for holes, against 0.92. Without silica, both were about twice as far off as predicting no change. Against internal photoemission, the conduction edges of insulators other than silica lay 0.5 eV too low on silicon, on average, and 0.5 eV too high on germanium. Barriers for holes were 0.7 eV too high on average, and Al₂O₃'s and HfO₂'s on silicon 0.9 to 2.3 eV too high. Nine of the alloy channels weren't compared, SiGe among them. The channel's gap, which the barrier for electrons subtracts, is unchecked, as are the density, the permittivity and the bonds.", "properties": {}}, "caveats": ["The potential feels no long-range field, and it sets where the ions near the interface end up, and so the interface's dipole. Melting eight pairs again in r²SCAN moved their mean barriers by up to 0.7 eV, and the standard errors leave that out.", "A stack has a gap if r²SCAN gives it over 0.3 eV at its one k-point. The others are averaged in, and the mean is unsound if they are the majority.", "By our own rule, a cell is partly crystallised if its cations' strongest Bragg peak is over half a perfect crystal's. Glassy ones have 0.15 to 0.4 of it, and some lie between.", "The hybrid's gaps of these glasses can miss those of real films by about 2 eV either way. Silica's is 9.9 eV against a measured 8.9 (Afanas'ev and Stesmans, 2000)."], "this_stack": {"electron_barrier_ev": 2.355, "hole_barrier_ev": 3.056, "r2scan_gap_at_one_k_point_ev": 0.705}, "mean_of_all_stacks": {"electron_barrier_ev": 2.388, "hole_barrier_ev": 3.024, "percent_with_a_gap": 100.0}, "partly_crystallised": false, "strongest_bragg_peak_of_the_cations": 0.181, "mean_atom_of_the_channel_faces": {"bonds_to_insulator_anions": 2.062, "bonds_to_insulator_cations": 0.062, "bonds_along_the_face": 0.0, "share_with_under_four_bonds": 0.0}, "largest_force_left_ev_angstrom": 0.075, "quench_ps": 13.8, "structure_from_learned_potential": {"lattice_angstrom": [[11.361, 0.0, 0.0], [0.0, 11.361, 0.0], [0.0, 0.0, 31.52]], "sites_fractional": [["Ge", 0.0377, 0.0128, 0.4495], ["Ge", 0.2144, 0.2485, 0.4557], ["Ge", 0.9823, 0.4877, 0.452], ["Ge", 0.2756, 0.7448, 0.449], ["Ge", 0.4687, 0.9763, 0.456], ["Ge", 0.7847, 0.2664, 0.4718], ["Ge", 0.5148, 0.5123, 0.4548], ["Ge", 0.725, 0.7274, 0.4558], ["Ge", 0.1152, 0.3753, 0.4043], ["Ge", 0.3661, 0.1327, 0.4123], ["Ge", 0.1397, 0.8692, 0.4055], ["Ge", 0.391, 0.6203, 0.4027], ["Ge", 0.6369, 0.3625, 0.4138], ["Ge", 0.8755, 0.1261, 0.4128], ["Ge", 0.6206, 0.8739, 0.4104], ["Ge", 0.8719, 0.6303, 0.4083], ["Ge", 0.993, 0.2462, 0.3613], ["Ge", 0.2548, 0.0036, 0.3617], ["Ge", 0.0007, 0.7513, 0.3626], ["Ge", 0.2499, 0.4999, 0.3617], ["Ge", 0.5014, 0.2527, 0.3652], ["Ge", 0.7489, 0.0021, 0.3652], ["Ge", 0.5043, 0.7542, 0.3598], ["Ge", 0.7469, 0.4971, 0.3636], ["Ge", 0.125, 0.125, 0.3154], ["Ge", 0.375, 0.375, 0.3154], ["Ge", 0.125, 0.625, 0.3154], ["Ge", 0.375, 0.875, 0.3154], ["Ge", 0.625, 0.125, 0.3154], ["Ge", 0.875, 0.375, 0.3154], ["Ge", 0.625, 0.625, 0.3154], ["Ge", 0.875, 0.875, 0.3154], ["Ge", 0.0, 0.0, 0.2703], ["Ge", 0.25, 0.25, 0.2703], ["Ge", 0.0, 0.5, 0.2703], ["Ge", 0.25, 0.75, 0.2703], ["Ge", 0.5, 0.0, 0.2703], ["Ge", 0.75, 0.25, 0.2703], ["Ge", 0.5, 0.5, 0.2703], ["Ge", 0.75, 0.75, 0.2703], ["Ge", 0.125, 0.375, 0.2253], ["Ge", 0.375, 0.125, 0.2253], ["Ge", 0.125, 0.875, 0.2253], ["Ge", 0.375, 0.625, 0.2253], ["Ge", 0.625, 0.375, 0.2253], ["Ge", 0.875, 0.125, 0.2253], ["Ge", 0.625, 0.875, 0.2253], ["Ge", 0.875, 0.625, 0.2253], ["Ge", 0.0, 0.25, 0.1802], ["Ge", 0.25, 0.0, 0.1802], ["Ge", 0.0, 0.75, 0.1802], ["Ge", 0.25, 0.5, 0.1802], ["Ge", 0.5, 0.25, 0.1802], ["Ge", 0.75, 0.0, 0.1802], ["Ge", 0.5, 0.75, 0.1802], ["Ge", 0.75, 0.5, 0.1802], ["Ge", 0.125, 0.125, 0.1352], ["Ge", 0.375, 0.375, 0.1352], ["Ge", 0.125, 0.625, 0.1352], ["Ge", 0.375, 0.875, 0.1352], ["Ge", 0.625, 0.125, 0.1352], ["Ge", 0.875, 0.375, 0.1352], ["Ge", 0.625, 0.625, 0.1352], ["Ge", 0.875, 0.875, 0.1352], ["Ge", 0.0002, 0.0011, 0.0897], ["Ge", 0.2554, 0.2451, 0.0916], ["Ge", 0.0002, 0.5021, 0.0887], ["Ge", 0.2519, 0.7497, 0.0889], ["Ge", 0.5045, 0.9986, 0.087], ["Ge", 0.751, 0.2506, 0.0887], ["Ge", 0.5035, 0.4994, 0.0927], ["Ge", 0.7513, 0.7523, 0.0884], ["Ge", 0.1355, 0.3747, 0.0496], ["Ge", 0.3787, 0.1274, 0.0432], ["Ge", 0.127, 0.877, 0.0447], ["Ge", 0.3897, 0.6273, 0.0482], ["Ge", 0.6302, 0.3858, 0.0465], ["Ge", 0.8846, 0.1349, 0.044], ["Ge", 0.6349, 0.88, 0.04], ["Ge", 0.8789, 0.6307, 0.0427], ["Ge", 0.0291, 0.2493, 0.0009], ["Ge", 0.226, 0.0258, 0.0011], ["Ge", 0.9902, 0.7715, 0.9971], ["Ge", 0.2793, 0.4827, 0.0086], ["Ge", 0.4858, 0.283, 0.003], ["Ge", 0.7877, 0.9931, 0.9972], ["Ge", 0.5236, 0.7299, 0.9995], ["Ge", 0.7354, 0.5238, 0.9988], ["O", 0.3271, 0.5958, 0.7374], ["O", 0.2868, 0.5718, 0.8319], ["O", 0.2693, 0.9676, 0.9529], ["O", 0.6312, 0.6294, 0.9784], ["O", 0.0665, 0.6256, 0.8702], ["Zr", 0.2143, 0.5881, 0.9107], ["O", 0.5713, 0.5259, 0.5775], ["O", 0.77, 0.5457, 0.7955], ["O", 0.4936, 0.8003, 0.8643], ["O", 0.1693, 0.6135, 0.568], ["O", 0.5057, 0.6104, 0.8148], ["Zr", 0.2574, 0.4998, 0.5231], ["O", 0.7781, 0.8602, 0.8925], ["Zr", 0.4012, 0.7343, 0.7066], ["O", 0.578, 0.4551, 0.6627], ["O", 0.2033, 0.1288, 0.7238], ["Zr", 0.1346, 0.5395, 0.718], ["O", 0.3898, 0.0428, 0.6794], ["O", 0.2378, 0.3332, 0.5009], ["Zr", 0.3982, 0.4832, 0.7856], ["O", 0.3748, 0.8083, 0.6495], ["O", 0.1248, 0.9233, 0.7989], ["O", 0.7097, 0.7805, 0.596], ["Zr", 0.1285, 0.2607, 0.7649], ["Al", 0.2014, 0.7976, 0.7748], ["O", 0.1236, 0.1333, 0.9842], ["Zr", 0.2509, 0.2318, 0.6691], ["O", 0.2366, 0.1741, 0.8128], ["O", 0.7678, 0.0682, 0.9476], ["O", 0.2206, 0.42, 0.7802], ["O", 0.6886, 0.065, 0.6048], ["O", 0.029, 0.7198, 0.9465], ["O", 0.4638, 0.9783, 0.5988], ["Zr", 0.9011, 0.6679, 0.7655], ["O", 0.3795, 0.5292, 0.9084], ["Al", 0.914, 0.662, 0.6623], ["O", 0.1671, 0.3508, 0.7115], ["Al", 0.3046, 0.0081, 0.7241], ["O", 0.5087, 0.8284, 0.7444], ["O", 0.9842, 0.4979, 0.7691], ["O", 0.4466, 0.7743, 0.9556], ["Al", 0.4056, 0.8765, 0.5364], ["Zr", 0.4264, 0.1923, 0.8169], ["O", 0.97, 0.1337, 0.593], ["O", 0.22, 0.6502, 0.4869], ["O", 0.3482, 0.9911, 0.8558], ["O", 0.9204, 0.7487, 0.8228], ["O", 0.655, 0.239, 0.5035], ["Zr", 0.6831, 0.646, 0.5479], ["Al", 0.65, 0.5847, 0.6909], ["O", 0.5501, 0.6882, 0.6706], ["Zr", 0.6676, 0.75, 0.8698], ["O", 0.7917, 0.5583, 0.6673], ["O", 0.761, 0.7691, 0.5067], ["Zr", 0.6177, 0.1144, 0.5459], ["Zr", 0.4888, 0.897, 0.8025], ["O", 0.5274, 0.9815, 0.9255], ["O", 0.8902, 0.2543, 0.5184], ["O", 0.7268, 0.1181, 0.8674], ["Zr", 0.9445, 0.7418, 0.8894], ["O", 0.9423, 0.8999, 0.5785], ["O", 0.0025, 0.4831, 0.6721], ["O", 0.8443, 0.4177, 0.4709], ["O", 0.4991, 0.7703, 0.5584], ["O", 0.571, 0.5255, 0.7409], ["Al", 0.9121, 0.4207, 0.5334], ["O", 0.8576, 0.3954, 0.8671], ["O", 0.9952, 0.6699, 0.7104], ["Zr", 0.4837, 0.4046, 0.6056], ["O", 0.1363, 0.3189, 0.6309], ["Zr", 0.2826, 0.9482, 0.6213], ["Zr", 0.8168, 0.1742, 0.7136], ["Al", 0.2424, 0.0169, 0.8169], ["Al", 0.6394, 0.6301, 0.7797], ["Al", 0.7625, 0.4785, 0.9001], ["O", 0.0005, 0.9032, 0.873], ["O", 0.9552, 0.2356, 0.7507], ["O", 0.0047, 0.9484, 0.4985], ["Al", 0.9628, 0.8993, 0.8092], ["O", 0.7405, 0.0395, 0.7519], ["O", 0.806, 0.5314, 0.5455], ["O", 0.3341, 0.7933, 0.8042], ["O", 0.9034, 0.858, 0.7558], ["O", 0.3616, 0.0207, 0.7761], ["O", 0.6606, 0.7805, 0.8086], ["Al", 0.8617, 0.4202, 0.6785], ["O", 0.9958, 0.6573, 0.615], ["O", 0.1954, 0.5606, 0.972], ["O", 0.0386, 0.4848, 0.5048], ["O", 0.617, 0.447, 0.8888], ["O", 0.744, 0.2438, 0.7921], ["O", 0.1195, 0.6666, 0.7772], ["O", 0.7895, 0.4562, 0.9539], ["Al", 0.9913, 0.2696, 0.6163], ["Zr", 0.0853, 0.7807, 0.5799], ["Zr", 0.7634, 0.8892, 0.7169], ["O", 0.554, 0.2616, 0.9525], ["O", 0.4927, 0.0045, 0.5133], ["O", 0.8856, 0.2761, 0.659], ["Zr", 0.8094, 0.9283, 0.6188], ["O", 0.4813, 0.2005, 0.8776], ["O", 0.7677, 0.0385, 0.5297], ["Zr", 0.3762, 0.8908, 0.9128], ["O", 0.1383, 0.8502, 0.6306], ["O", 0.2135, 0.5721, 0.6641], ["O", 0.8666, 0.017, 0.8217], ["O", 0.768, 0.3695, 0.7217], ["O", 0.8427, 0.804, 0.6654], ["Zr", 0.5666, 0.3418, 0.7109], ["O", 0.3205, 0.4411, 0.5843], ["O", 0.7887, 0.6296, 0.8891], ["O", 0.0002, 0.3244, 0.9541], ["O", 0.8414, 0.0254, 0.6784], ["O", 0.2599, 0.8554, 0.7259], ["O", 0.3716, 0.8544, 0.4781], ["O", 0.03, 0.3372, 0.8204], ["O", 0.2858, 0.7441, 0.8894], ["O", 0.8932, 0.8876, 0.9788], ["O", 0.6251, 0.929, 0.6636], ["Zr", 0.8767, 0.0286, 0.8883], ["O", 0.5354, 0.2297, 0.5918], ["Zr", 0.1177, 0.5117, 0.8214], ["O", 0.7277, 0.6939, 0.7338], ["Zr", 0.6089, 0.1221, 0.9147], ["O", 0.4564, 0.3084, 0.7617], ["Zr", 0.5422, 0.8115, 0.6202], ["O", 0.2185, 0.1065, 0.6277], ["O", 0.5668, 0.0616, 0.8102], ["O", 0.6186, 0.6176, 0.4783], ["O", 0.1535, 0.4268, 0.8839], ["O", 0.3779, 0.3821, 0.9798], ["Al", 0.3795, 0.6921, 0.8452], ["Zr", 0.0101, 0.3207, 0.8907], ["O", 0.2634, 0.8821, 0.5605], ["Zr", 0.1174, 0.5041, 0.6165], ["Zr", 0.8544, 0.3767, 0.7946], ["Al", 0.7286, 0.0941, 0.8077], ["O", 0.4189, 0.4973, 0.4979], ["O", 0.6383, 0.1886, 0.691], ["O", 0.4259, 0.2857, 0.6663], ["O", 0.9779, 0.3974, 0.584], ["Zr", 0.4666, 0.3832, 0.8999], ["O", 0.1167, 0.1348, 0.4745], ["O", 0.9983, 0.1507, 0.8894], ["Zr", 0.5421, 0.0978, 0.6446], ["Zr", 0.9335, 0.0755, 0.5369], ["O", 0.4122, 0.3679, 0.8371]]}, "structure_after_r2scan": {"lattice_angstrom": [[11.361, 0.0, 0.0], [0.0, 11.361, 0.0], [0.0, 0.0, 31.52]], "sites_fractional": [["Ge", 0.0367, 0.0136, 0.4473], ["Ge", 0.2182, 0.2459, 0.4508], ["Ge", 0.9817, 0.4809, 0.4491], ["Ge", 0.2674, 0.7431, 0.4474], ["Ge", 0.4597, 0.968, 0.4547], ["Ge", 0.7743, 0.2612, 0.4659], ["Ge", 0.5064, 0.5113, 0.4512], ["Ge", 0.7225, 0.7235, 0.4543], ["Ge", 0.1161, 0.3735, 0.4018], ["Ge", 0.3689, 0.1289, 0.4107], ["Ge", 0.1351, 0.8684, 0.4045], ["Ge", 0.3857, 0.6225, 0.4013], ["Ge", 0.6312, 0.3623, 0.4125], ["Ge", 0.8743, 0.1234, 0.412], ["Ge", 0.6179, 0.871, 0.4104], ["Ge", 0.8714, 0.6279, 0.408], ["Ge", 0.9915, 0.244, 0.3601], ["Ge", 0.2535, 0.0017, 0.3608], ["Ge", 0.9983, 0.7497, 0.3614], ["Ge", 0.2489, 0.4999, 0.36], ["Ge", 0.5018, 0.2507, 0.3633], ["Ge", 0.7477, 0.0005, 0.3642], ["Ge", 0.5029, 0.7534, 0.3588], ["Ge", 0.7454, 0.496, 0.363], ["Ge", 0.125, 0.125, 0.3154], ["Ge", 0.375, 0.375, 0.3154], ["Ge", 0.125, 0.625, 0.3154], ["Ge", 0.375, 0.875, 0.3154], ["Ge", 0.625, 0.125, 0.3154], ["Ge", 0.875, 0.375, 0.3154], ["Ge", 0.625, 0.625, 0.3154], ["Ge", 0.875, 0.875, 0.3154], ["Ge", 0.0, 0.0, 0.2703], ["Ge", 0.25, 0.25, 0.2703], ["Ge", 0.0, 0.5, 0.2703], ["Ge", 0.25, 0.75, 0.2703], ["Ge", 0.5, 0.0, 0.2703], ["Ge", 0.75, 0.25, 0.2703], ["Ge", 0.5, 0.5, 0.2703], ["Ge", 0.75, 0.75, 0.2703], ["Ge", 0.125, 0.375, 0.2253], ["Ge", 0.375, 0.125, 0.2253], ["Ge", 0.125, 0.875, 0.2253], ["Ge", 0.375, 0.625, 0.2253], ["Ge", 0.625, 0.375, 0.2253], ["Ge", 0.875, 0.125, 0.2253], ["Ge", 0.625, 0.875, 0.2253], ["Ge", 0.875, 0.625, 0.2253], ["Ge", 0.0, 0.25, 0.1802], ["Ge", 0.25, 0.0, 0.1802], ["Ge", 0.0, 0.75, 0.1802], ["Ge", 0.25, 0.5, 0.1802], ["Ge", 0.5, 0.25, 0.1802], ["Ge", 0.75, 0.0, 0.1802], ["Ge", 0.5, 0.75, 0.1802], ["Ge", 0.75, 0.5, 0.1802], ["Ge", 0.125, 0.125, 0.1352], ["Ge", 0.375, 0.375, 0.1352], ["Ge", 0.125, 0.625, 0.1352], ["Ge", 0.375, 0.875, 0.1352], ["Ge", 0.625, 0.125, 0.1352], ["Ge", 0.875, 0.375, 0.1352], ["Ge", 0.625, 0.625, 0.1352], ["Ge", 0.875, 0.875, 0.1352], ["Ge", 0.9996, 0.9978, 0.0891], ["Ge", 0.2534, 0.2462, 0.0924], ["Ge", 0.0013, 0.5002, 0.0888], ["Ge", 0.2521, 0.7485, 0.0878], ["Ge", 0.5047, 0.9967, 0.0874], ["Ge", 0.7513, 0.2484, 0.0884], ["Ge", 0.5034, 0.5008, 0.0901], ["Ge", 0.7509, 0.7496, 0.0871], ["Ge", 0.1304, 0.3679, 0.0482], ["Ge", 0.3748, 0.1252, 0.0453], ["Ge", 0.1217, 0.8706, 0.0425], ["Ge", 0.3854, 0.6264, 0.0428], ["Ge", 0.6273, 0.3775, 0.0438], ["Ge", 0.882, 0.1283, 0.0424], ["Ge", 0.6285, 0.8748, 0.0375], ["Ge", 0.8791, 0.6243, 0.0409], ["Ge", 0.0323, 0.2333, 0.9993], ["Ge", 0.2298, 0.0191, 0.0032], ["Ge", 0.9808, 0.7683, 0.9933], ["Ge", 0.2694, 0.4786, 0.0065], ["Ge", 0.475, 0.276, 0.0022], ["Ge", 0.7793, 0.9899, 0.9953], ["Ge", 0.5278, 0.7218, 0.992], ["Ge", 0.7406, 0.5096, 0.997], ["O", 0.2972, 0.5808, 0.7343], ["O", 0.2535, 0.5583, 0.8301], ["O", 0.2978, 0.9496, 0.9599], ["O", 0.6399, 0.6194, 0.9792], ["O", 0.0345, 0.6145, 0.8675], ["Zr", 0.179, 0.5764, 0.9097], ["O", 0.5588, 0.516, 0.5763], ["O", 0.7419, 0.5337, 0.7932], ["O", 0.4519, 0.7866, 0.8579], ["O", 0.1505, 0.6069, 0.5653], ["O", 0.4683, 0.5971, 0.8112], ["Zr", 0.2495, 0.4963, 0.5202], ["O", 0.7601, 0.8555, 0.8945], ["Zr", 0.3735, 0.7186, 0.7033], ["O", 0.5575, 0.4437, 0.6613], ["O", 0.1843, 0.12, 0.721], ["Zr", 0.1056, 0.5276, 0.7155], ["O", 0.3721, 0.0251, 0.6772], ["O", 0.2399, 0.3322, 0.4957], ["Zr", 0.367, 0.4687, 0.7833], ["O", 0.3516, 0.7919, 0.646], ["O", 0.0955, 0.9128, 0.7943], ["O", 0.6894, 0.7659, 0.5932], ["Zr", 0.0998, 0.2474, 0.7628], ["Al", 0.1718, 0.7865, 0.7706], ["O", 0.133, 0.1245, 0.9801], ["Zr", 0.2255, 0.2264, 0.6666], ["O", 0.2103, 0.1611, 0.8096], ["O", 0.7443, 0.0588, 0.9452], ["O", 0.1899, 0.4065, 0.778], ["O", 0.6663, 0.0485, 0.6003], ["O", 0.0089, 0.712, 0.9418], ["O", 0.4376, 0.9606, 0.5941], ["Zr", 0.8726, 0.6553, 0.7632], ["O", 0.3399, 0.5064, 0.907], ["Al", 0.8911, 0.6485, 0.6592], ["O", 0.1328, 0.339, 0.7091], ["Al", 0.2834, 0.9975, 0.7221], ["O", 0.4837, 0.8095, 0.7419], ["O", 0.9539, 0.485, 0.7658], ["O", 0.4923, 0.75, 0.938], ["Al", 0.3909, 0.8778, 0.5381], ["Zr", 0.3995, 0.181, 0.8136], ["O", 0.9481, 0.1258, 0.5908], ["O", 0.2073, 0.6465, 0.4839], ["O", 0.3027, 0.9795, 0.8582], ["O", 0.8932, 0.7366, 0.8198], ["O", 0.6453, 0.233, 0.4988], ["Zr", 0.6688, 0.6334, 0.5444], ["Al", 0.6249, 0.5742, 0.6915], ["O", 0.5248, 0.6735, 0.6686], ["Zr", 0.6207, 0.7619, 0.8828], ["O", 0.7649, 0.5503, 0.6663], ["O", 0.7551, 0.7598, 0.506], ["Zr", 0.6038, 0.1127, 0.5419], ["Zr", 0.4686, 0.8771, 0.7992], ["O", 0.5271, 0.9493, 0.9047], ["O", 0.8778, 0.2443, 0.5137], ["O", 0.7055, 0.116, 0.8641], ["Zr", 0.9103, 0.7322, 0.8856], ["O", 0.9214, 0.8901, 0.575], ["O", 0.9729, 0.4761, 0.6674], ["O", 0.8435, 0.4101, 0.466], ["O", 0.4788, 0.7593, 0.5554], ["O", 0.5459, 0.5141, 0.7398], ["Al", 0.8997, 0.4098, 0.5282], ["O", 0.8244, 0.3921, 0.8638], ["O", 0.9683, 0.6584, 0.708], ["Zr", 0.4676, 0.3941, 0.6037], ["O", 0.114, 0.312, 0.6274], ["Zr", 0.2604, 0.9368, 0.6204], ["Zr", 0.7909, 0.1633, 0.71], ["Al", 0.2131, 0.0034, 0.8145], ["Al", 0.6104, 0.6229, 0.7821], ["Al", 0.7304, 0.4766, 0.8974], ["O", 0.9737, 0.8923, 0.8682], ["O", 0.9286, 0.2184, 0.7475], ["O", 0.0021, 0.9515, 0.4967], ["Al", 0.9352, 0.8872, 0.8064], ["O", 0.714, 0.0285, 0.748], ["O", 0.79, 0.518, 0.5398], ["O", 0.3017, 0.7831, 0.801], ["O", 0.8775, 0.8459, 0.7529], ["O", 0.3359, 0.0068, 0.7752], ["O", 0.6266, 0.7663, 0.8142], ["Al", 0.8336, 0.4104, 0.6755], ["O", 0.9727, 0.6492, 0.6114], ["O", 0.1747, 0.5526, 0.9718], ["O", 0.0327, 0.4736, 0.5024], ["O", 0.5857, 0.4324, 0.8915], ["O", 0.7136, 0.2331, 0.788], ["O", 0.0911, 0.6542, 0.7738], ["O", 0.7859, 0.4511, 0.9485], ["Al", 0.9682, 0.2625, 0.6133], ["Zr", 0.0674, 0.7732, 0.5765], ["Zr", 0.7415, 0.8779, 0.7137], ["O", 0.5256, 0.2362, 0.9508], ["O", 0.4809, 0.0015, 0.5113], ["O", 0.8605, 0.2676, 0.6554], ["Zr", 0.7882, 0.9137, 0.6152], ["O", 0.4548, 0.1842, 0.8749], ["O", 0.7501, 0.0303, 0.525], ["Zr", 0.3562, 0.878, 0.9069], ["O", 0.1154, 0.8416, 0.6282], ["O", 0.1854, 0.5614, 0.6615], ["O", 0.8359, 0.0034, 0.8186], ["O", 0.7416, 0.3569, 0.7181], ["O", 0.8204, 0.7915, 0.6624], ["Zr", 0.5407, 0.3302, 0.7087], ["O", 0.3091, 0.4356, 0.5802], ["O", 0.745, 0.6301, 0.8875], ["O", 0.9886, 0.306, 0.9535], ["O", 0.8156, 0.014, 0.6746], ["O", 0.2355, 0.8447, 0.7223], ["O", 0.3603, 0.8525, 0.4773], ["O", 0.9975, 0.3254, 0.8183], ["O", 0.2612, 0.7293, 0.8902], ["O", 0.8861, 0.8872, 0.9759], ["O", 0.6008, 0.9145, 0.6592], ["Zr", 0.8533, 0.0191, 0.8849], ["O", 0.5189, 0.2194, 0.5898], ["Zr", 0.0857, 0.4991, 0.8192], ["O", 0.6994, 0.6864, 0.7337], ["Zr", 0.5871, 0.1067, 0.9096], ["O", 0.4285, 0.2954, 0.7594], ["Zr", 0.5201, 0.792, 0.6172], ["O", 0.1992, 0.0965, 0.6266], ["O", 0.5411, 0.0464, 0.8072], ["O", 0.6127, 0.6144, 0.4741], ["O", 0.1175, 0.4162, 0.8817], ["O", 0.3679, 0.3758, 0.9783], ["Al", 0.3444, 0.679, 0.8412], ["Zr", 0.9746, 0.3142, 0.8902], ["O", 0.2421, 0.8733, 0.5587], ["Zr", 0.0917, 0.4978, 0.6127], ["Zr", 0.8239, 0.3669, 0.793], ["Al", 0.7009, 0.0833, 0.804], ["O", 0.4125, 0.5004, 0.4953], ["O", 0.6112, 0.1766, 0.6871], ["O", 0.398, 0.2823, 0.6642], ["O", 0.957, 0.3885, 0.5802], ["Zr", 0.4348, 0.3659, 0.8997], ["O", 0.1238, 0.1315, 0.4689], ["O", 0.9714, 0.1441, 0.8859], ["Zr", 0.5236, 0.0792, 0.6415], ["Zr", 0.9146, 0.0672, 0.5344], ["O", 0.385, 0.3536, 0.8352]]}, "definitions": "The barrier for holes is the channel's valence edge less the insulator's, and that for electrons is the insulator's conduction edge less the channel's. By our own rule, the glass's valence edge passes over one filled level for every 20 anions, which in oxides usually puts it 0.2 to 0.7 eV under the highest, and with nitrogen can put it further. Its conduction edge passes over up to as many empty levels that are spread over fewer than ten atoms.", "run_times": ["r²SCAN and HSE06 on the channel's crystal in our DFT code (8 atoms): 44 s on 16 vCPUs (Intel Xeon).", "melt, quench and vibrations of the glass with PET-MAD, 6 runs (114 atoms): 1,701 to 1,749 s each on 4 vCPUs (AMD EPYC).", "r²SCAN relaxation of the glass in our DFT code, 6 runs (114 atoms): 88 to 669 s each on 16 vCPUs (AMD EPYC).", "levels of the glass in our DFT code, once with HSE06 and twice with dielectric-dependent PBE0, 6 runs (114 atoms): 209 to 320 s each on 16 vCPUs (AMD EPYC).", "melt and quench of the insulator on the channel with PET-MAD, 10 runs (235 atoms): 766 to 2,426 s each on 16 vCPUs (AMD EPYC, Intel Xeon).", "r²SCAN relaxation of the stack in our DFT code, 10 runs (235 atoms): 238 to 971 s each on 16 vCPUs (AMD EPYC, Intel Xeon)."]}